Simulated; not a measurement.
{"formula": "Y3SbO7", "space_group": "Cmcm", "property": "orbital make-up of the electronic states", "method": {"name": "r²SCAN, with Löwdin's projections of the states", "program": "our DFT code", "known_error": "In our tests on 61 crystals, our DFT code and VASP agreed within 0.05 eV on a centre and 1 point on a share nine times in ten, but another choice of orbitals often changes a share by 10 to 60% of itself, and typically moves a centre by 0.1 eV, or by 0.3 for an early metal's d and 0.7 for a metal's p."}, "notes": ["Our DFT code projects the states on free atoms' orbitals, made orthogonal by Löwdin's method, and our own script averages over energy, so counts and shares are approximate.", "A shell's centre is the mean energy of the middle 80% of its filled states, over all its element's atoms, and its marks are the means around their 10% and 90% points. Its count includes its share of the bonds, so a formally empty shell has one too.", "What a shell has below the lowest energy that is counted, as in the 2s bands of N, O and F, is left out, so its count can be short.", "Energies are from the valence-band top, and states are counted down to −12 eV, or −17 for Sb 5s. A shell may have gaps between its marks, so its centre is a mean and needn't be a level. Weight in a distant band can pull a mark far out, and the centre too.", "The shares of the highest filled and the lowest empty state are means over any states that are degenerate with them. Those within 0.3 eV can differ, since a flatter band nearby can outweigh that state.", "The rest of the states lies in shells that aren't named, such as most elements' outer s, or in no orbital, as between the atoms. Most metals' empty p shells aren't projected on, so their neighbours' counts and shares take in part of that weight.", "The d shell of Y is wide enough to take in part of the neighbours' states, so its weight in the filled states can be too high.", "These states are calculated without spin–orbit coupling, which would split Sb 5p.", "The remaining notes are on the crystal's structure and ground state.", "The gap in r²SCAN is typically 20 to 30% too narrow, by our tests."], "caution": "The crystal's structure or ground state is in some doubt; see the notes after the results.", "values": {"filled_shells": {"Y 4d": {"electrons_per_atom": 1.1, "centre_eV": -2.45, "lower_mark_eV": -4.3, "upper_mark_eV": -1.1}, "Sb 5s": {"electrons_per_atom": 0.7, "centre_eV": -7.95, "lower_mark_eV": -8.7, "upper_mark_eV": -5.3}, "Sb 5p": {"electrons_per_atom": 1.1, "centre_eV": -4.7, "lower_mark_eV": -6.4, "upper_mark_eV": -3.0}, "O 2p": {"electrons_per_atom": 5.0, "centre_eV": -2.14, "lower_mark_eV": -4.6, "upper_mark_eV": -0.7}}, "shares_within_0.3_eV_of_the_valence_band_top_percent": {"O 2p": 95, "Y 4d": 2, "the rest": 3}, "shares_within_0.3_eV_of_the_conduction_band_bottom_percent": {"Sb 5s": 30, "O 2p": 26, "Y 4d": 12, "the rest": 32}, "shares_of_the_highest_filled_state_percent": {"O 2p": 97, "Y 4d": 1, "the rest": 2}, "shares_of_the_lowest_empty_state_percent": {"Sb 5s": 28, "O 2p": 23, "Y 4d": 11, "the rest": 39}}, "structure": {"cell": {"a": 7.421, "b": 10.495, "c": 7.462}, "sites": [["Y", "4a", 0, 0, 0], ["Y", "8g", 0.2343, 0.2657, 0.25], ["Sb", "4b", 0, 0.5, 0], ["O", "4c", 0, 0.1377, 0.25], ["O", "4c", 0, 0.4321, 0.25], ["O", "4c", 0, 0.8704, 0.25], ["O", "16h", 0.196, 0.3755, 0.53]], "relaxed_in": "r²SCAN", "starting_structure": "a calculated one from the Materials Project"}, "ground_state": {"method": "r²SCAN", "program": "our DFT code", "energy_above_hull_meV_per_atom": 0, "magnetic_order": "none"}, "notes_on_the_results": {"notes": ["The remaining notes are on the crystal's structure and ground state.", "Learned potentials relaxed some other structures of this formula and put them higher, and DFT didn't calculate them, so one may still be lower."]}, "run_times": {"this_property": ["Our DFT code, r²SCAN single point with density of states (22 atoms, 4×4×4 k-mesh, 648-point k-mesh for the density of states): 23 s on 16 vCPUs (AMD EPYC)."]}}